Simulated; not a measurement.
{"formula": "Mn2Fe", "space_group": "Cm", "property": "Bader charges", "method": {"name": "r²SCAN, with Bader's analysis of the density", "program": "our DFT code", "known_error": "In our tests on over 100 crystals, our DFT code's and VASP's mean charges of an element differed by 0.01 e in the median, and by about 0.3 e at most, in perchlorates, where our DFT code's match a calculation with all the electrons."}, "notes": ["Sites are numbered by element in the order of the structure's list, and are given only where an element's atoms differ by 0.05 e or more.", "A Bader charge is not an oxidation state: in a salt it's usually smaller, and in an alloy it also counts how the atoms share the space.", "Our own script averages the atoms' charges, and gives any maximum of the density on a bond between two like atoms of a non-metal or metalloid to those atoms.", "Electrons between the atoms, as in an electride, count as an atom's unless the density has a maximum there.", "The remaining notes are on the crystal's structure and ground state.", "r²SCAN puts the magnetic metals Cr, Fe and Co too low in energy beside many of their compounds, so one that has been made can seem unstable, most of all where that element is among its competing phases.", "r²SCAN can give a metal moments that are too large, or that the real one lacks, and can choose the wrong order.", "r²SCAN's large moments on Mn made several metals' volumes over 5% too large in our tests."], "caution": "The crystal's structure or ground state is in some doubt; see the notes after the results.", "structure": {"cell": {"a": 8.969, "b": 3.197, "c": 5.713, "beta": 108.33}, "sites": [["Mn", "2a", 0, 0, 0], ["Mn", "2a", 0.0034, 0, 0.5067], ["Mn", "2a", 0.3364, 0, 0.6762], ["Mn", "2a", 0.6724, 0, 0.3535], ["Fe", "2a", 0.3251, 0, 0.1591], ["Fe", "2a", 0.6728, 0, 0.8613]], "relaxed_in": "r²SCAN", "starting_structure": "a calculated one from the Alexandria database"}, "values": {"mean_charges_e": {"Mn": 0.12, "Fe": -0.24}, "charges_of_unlike_sites_e": {"Mn1": 0.16, "Mn2": 0.15, "Mn3": 0.1, "Mn4": 0.07, "Fe1": -0.21, "Fe2": -0.27}, "mean_basin_volumes_Å3": {"Mn": 12.8, "Fe": 13.3}}, "ground_state": {"method": "r²SCAN", "program": "our DFT code", "energy_above_hull_meV_per_atom": 51, "magnetic_order": "antiferromagnetic"}, "notes_on_the_results": {"notes": ["The remaining notes are on the crystal's structure and ground state.", "The crystal's relaxation moved far from the starting structure."]}, "run_times": {"this_property": ["Our DFT code, r²SCAN single point with Bader charges (12 atoms, 576 k-points, spin-polarised): 70 s on 16 vCPUs (AMD EPYC)."]}}